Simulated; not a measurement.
{"material": "amorphous Ge₃₅Sb₃₁Se₂₅S₉", "nominal_atomic_percent": {"Ge": 35.0, "S": 9.0, "Sb": 31.0, "Se": 25.0}, "how_its_cells_were_made": "A learned potential (a NEP) cooled 6 melts of about 100 atoms (starting temperature 1200 K) at 0.7 K/ps, under 0.3 GPa, and another, PET-MAD, annealed them. VASP, in r²SCAN+rVV10 without spin, then relaxed each glass's atoms and volume at 0 K. The melts were cooled under a load, which was chosen to bring six trial glasses near their measured densities. So fast a quench leaves more disorder than a real glass has, and the composition may really crystallise or unmix.", "cell": "Number 5 of 6. One cell's values scatter about the glass's.", "atoms_in_the_cell": {"Ge": 34, "S": 9, "Sb": 30, "Se": 24}, "structure": {"method": "A learned potential's quench, last relaxed in r²SCAN+rVV10 by our DFT code.", "cubic_cell_side_angstrom": 13.971, "positions_angstrom": {"Ge": [[11.05, 10.01, 7.48], [2.96, 6.4, 1.39], [5.23, 0.78, 8.4], [2.04, 7.35, 5.29], [3.03, 6.58, 9.54], [2.46, 0.52, 10.74], [7.15, 9.36, 8.05], [3.59, 8.8, 6.65], [2.35, 12.7, 0.52], [1.25, 11.03, 13.01], [1.01, 2.81, 13.05], [11.98, 11.08, 0.8], [12.72, 13.08, 6.04], [13.65, 2.49, 4.82], [9.04, 13.64, 7.79], [5.61, 9.18, 9.98], [7.93, 1.85, 5.25], [2.91, 2.75, 9.86], [10.4, 0.42, 10.77], [8.22, 2.31, 1.7], [11.0, 8.47, 3.04], [8.41, 3.05, 9.0], [7.55, 1.13, 12.48], [1.03, 4.62, 2.2], [4.08, 9.88, 3.27], [12.71, 9.48, 11.45], [1.85, 3.36, 4.13], [6.52, 1.94, 10.32], [6.11, 11.86, 5.74], [4.89, 9.86, 13.36], [3.84, 10.95, 5.5], [4.23, 11.3, 1.26], [13.44, 0.93, 2.91], [12.13, 12.73, 11.59]], "S": [[5.88, 12.74, 1.85], [6.89, 11.61, 7.81], [7.08, 3.0, 3.48], [12.44, 13.08, 13.82], [9.45, 6.7, 3.44], [6.83, 2.76, 0.02], [10.04, 3.57, 1.48], [3.76, 2.45, 7.83], [2.64, 5.97, 11.69]], "Sb": [[8.65, 8.65, 13.04], [8.68, 5.61, 1.39], [11.48, 13.13, 3.66], [2.46, 13.15, 6.26], [5.67, 0.5, 5.74], [9.36, 6.53, 7.27], [2.98, 9.21, 9.24], [7.89, 10.99, 4.0], [12.37, 7.28, 10.07], [6.0, 7.51, 13.91], [13.31, 7.8, 5.5], [11.63, 4.22, 4.41], [9.69, 9.18, 5.36], [6.38, 8.52, 3.49], [9.51, 10.23, 1.36], [1.7, 13.49, 3.04], [13.5, 9.06, 8.14], [4.81, 3.8, 11.38], [6.66, 7.01, 11.06], [0.42, 3.65, 9.48], [3.58, 2.71, 13.84], [9.55, 8.66, 9.25], [7.64, 12.72, 0.08], [3.55, 5.06, 5.27], [5.99, 7.62, 6.3], [0.28, 5.29, 11.87], [0.3, 11.47, 10.49], [12.13, 5.62, 6.92], [3.5, 12.73, 9.02], [3.98, 0.11, 12.87]], "Se": [[5.29, 5.82, 9.09], [13.56, 2.74, 1.12], [4.62, 5.53, 2.94], [5.92, 11.01, 11.53], [10.68, 10.77, 11.54], [9.01, 0.09, 1.82], [9.29, 5.11, 9.65], [2.71, 9.12, 12.75], [7.63, 3.65, 6.81], [13.2, 11.18, 2.85], [9.86, 1.95, 12.43], [13.51, 9.4, 13.84], [10.15, 6.59, 13.46], [0.2, 1.07, 11.53], [1.5, 5.56, 8.02], [0.49, 11.44, 6.17], [10.22, 1.39, 5.21], [13.68, 1.15, 6.84], [13.15, 5.93, 2.98], [2.15, 8.38, 2.99], [11.32, 12.41, 7.94], [8.57, 13.0, 10.2], [10.5, 1.68, 8.7], [3.23, 1.65, 3.1]]}}, "density": {"method": "The volume that VASP's r²SCAN+rVV10 gave after the learned potential's quench.", "known_error": "It was about 4% under the measured density in 32 chalcogenide glasses and films.", "g_per_cm3": 5.06}, "thermal_conductivity": {"method": "Calculated by the harmonic theory of Allen and Feldman, in r²SCAN+rVV10 without spin, by our plane-wave PAW DFT code. That relaxed the cell's atoms again at its volume, to 0.003 eV/Å, and found its force constants by perturbation theory, at 300 eV and Γ. They were interpolated to 4×4×4 wavevectors, with the long-ranged forces of the Born charges. A mode's diffusivity sums its couplings to the others by the heat flux, and we gave that sum's delta function a Gaussian's standard deviation of 0.43 meV, which is four spacings of the lower half of the modes. The modes have Bose–Einstein statistics, and the structure is frozen at every temperature. Anharmonicity, the long free paths of sound waves, any electrons' heat and a film's interfaces are left out.", "known_error": "It usually reads low, and it failed its check on changes. For about 35 chalcogenide glasses and films at room temperature, it gave a median of about 0.75 of the measured value, and 0.6 to 1.15 for eight in ten. Most bulk selenides read about 0.7, as did Ge₂Sb₂Te₅, the best-measured film, while one laboratory's films and two Te-rich glasses mostly read high. It followed the changes among bulk Ge–Ga–Se glasses, but among like tellurides it did worse than assuming none. Other temperatures are unchecked, and many such glasses soften or crystallise below 600 K.", "at_300_k_w_per_m_k": 0.172, "along_x_y_and_z_at_300_k_w_per_m_k": [0.161, 0.171, 0.185], "by_temperature_w_per_m_k": {"100 K": 0.157, "150 K": 0.166, "200 K": 0.169, "250 K": 0.171, "300 K": 0.172, "400 K": 0.173, "500 K": 0.174, "600 K": 0.174}, "notes_on_the_results": {"cautions": ["It had an imaginary mode of 0.8 cm⁻¹ at Γ, and was pushed along that and relaxed again."]}}, "dielectric_response": {"method": "Perturbation theory in r²SCAN+rVV10 by our DFT code, on one shifted k-point, with the ions' part from the harmonic modes at Γ. One soft mode can dominate that part in a cell.", "known_error": "These weren't checked against measurements, and defect levels in a quenched cell's gap can inflate them. In 99 chalcogenide cells the electronic constant was a median 6% above that of a method in VASP, and the static one 9%. In this cell, the program warned that the k-points may be too few for this response.", "electronic_dielectric_constant": 19.5, "static_dielectric_constant": 36.7, "mean_born_charges_e": {"Ge": 1.42, "S": -2.33, "Sb": 0.83, "Se": -2.17}}, "run_times": ["r²SCAN+rVV10 relaxation, perturbation theory with a field and Allen–Feldman sums in our DFT code (97 atoms): 1,669 s on 16 vCPUs (AMD EPYC)."]}